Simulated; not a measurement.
{"formula": "HfZrTiNi2Pd2As4", "space_group": "Pm", "property": "relaxed structure and formation energy", "method": {"name": "r²SCAN", "program": "dft", "known_error": "On compounds other than oxides and halides in our tests, it missed measured formation enthalpies by 0.06 eV per atom and volumes by 1.6% on average. Its competing phases and elements may have used any of our builds. Put on one zero, their energies agreed within 0.13 meV per atom in nine of ten, but about one magnetic run in fifty ended in another state."}, "notes": ["A learned potential took the relaxation's first steps, and DFT finished it. No distortion of lower symmetry was looked for, except any that an order of spins or orbitals brings, so the crystal may be unstable against one.", "The values with spin–orbit coupling rest on a further run, with no atom moved. All the others leave it out.", "The hull is built from a list of measured and predicted phases of these elements, in the same method. Most of those were relaxed by a learned potential and then loosely by DFT, which in a few left the potential's cell as it was.", "In our tests the cohesive energies of 22 transition metals missed by 0.4 eV per atom on average, and a compound carries its elements' errors in proportion.", "The states at the Fermi level are averaged over about 0.1 eV.", "A label such as Ni1 counts that element's sites, in the structure's order.", "The formation energy is relative to hcp Hf, ω-Zr (lower in r²SCAN than its usual form), ω-Ti (lower in r²SCAN than its usual form), ferromagnetic fcc Ni, fcc Pd (ferromagnetic in r²SCAN, unlike the real metal; the moments lower that metal by about 10 meV per Pd atom) and black As (not its usual form).", "Our list of phases has no other structure of this formula, so none was compared."], "values": {"formation_energy_eV_per_atom": -0.821, "energy_above_hull_meV_per_atom": 21, "cohesive_energy_eV_per_atom": 4.98, "band_gap_eV": 0.0, "states_at_fermi_level_per_eV_per_atom": 0.11, "unenhanced_sommerfeld_coefficient_mJ_per_K2_per_mol_of_atoms": 0.26, "density_g_per_cm3": 8.62, "volume_Å3_per_atom": 16.59, "magnetic_order": "none", "formation_energy_with_spin_orbit_eV_per_atom": -0.82, "band_gap_with_spin_orbit_eV": 0.0, "states_at_fermi_level_with_spin_orbit_per_eV_per_atom": 0.11, "dimensions_of_bonding": 3, "is_polar": true, "nearest_neighbours_Å": {"Ni–As": 2.37, "Pd–As": 2.49, "Ti–As": 2.49, "Zr–As": 2.73, "Hf–As": 2.74}, "neighbours": {"Hf": "5 As (2 at 2.74, 2 at 2.87 and 1 at 2.90 Å), 2 Ni at 2.81 and 3.08 Å, 4 Pd (2 at 2.88 and 2 at 2.90 Å) and 2 Zr at 3.45 Å", "Zr": "5 As (3 at 2.73 and 2 at 2.77 Å), 2 Pd at 2.87 and 3.14 Å, 4 Ni (2 at 2.90 and 2 at 2.96 Å), 2 Ti at 3.28 and 3.37 Å and 2 Hf at 3.45 Å [1 more As at 3.66 Å]", "Ti": "5 As (1 at 2.49, 2 at 2.59 and 2 at 2.64 Å), 4 Ni (2 at 2.87 and 2 at 3.03 Å), 2 Pd at 3.01 and 3.23 Å and 2 Zr at 3.28 and 3.37 Å", "Ni1": "4 As (2 at 2.37, 1 at 2.41 and 1 at 2.51 Å), 2 Ti at 2.87 Å, 2 Pd at 2.92 Å, 2 Zr at 2.96 Å and 1 Hf at 3.08 Å [NiAs₄ tetrahedron, angles 90 to 119°]", "Ni2": "4 As (3 at 2.41 and 1 at 2.64 Å), 2 Pd at 2.71 Å, 1 Hf at 2.81 Å, 2 Zr at 2.90 Å and 2 Ti at 3.03 Å [NiAs₄ tetrahedron, angles 99 to 118°]", "Pd1": "4 As (1 at 2.51, 2 at 2.54 and 1 at 2.63 Å), 2 Ni at 2.71 Å, 1 Zr at 2.87 Å, 2 Hf at 2.88 Å and 1 Ti at 3.23 Å [PdAs₄ tetrahedron, angles 97 to 116°]", "Pd2": "4 As (1 at 2.49, 1 at 2.52 and 2 at 2.55 Å), 2 Hf at 2.90 Å, 2 Ni at 2.92 Å, 1 Ti at 3.01 Å and 1 Zr at 3.14 Å", "As1": "2 Ni at 2.41 and 2.64 Å, 2 Pd at 2.54 Å, 2 Ti at 2.59 Å and 2 Zr at 2.77 Å", "As2": "2 Ni at 2.41 and 2.51 Å, 2 Pd at 2.55 Å, 2 Ti at 2.64 Å, 2 Zr at 2.73 Å and 1 Hf at 2.90 Å", "As3": "2 Ni at 2.37 Å, 2 Pd at 2.51 and 2.52 Å, 1 Zr at 2.73 Å and 2 Hf at 2.74 Å", "As4": "2 Ni at 2.41 Å, 2 Pd at 2.49 and 2.63 Å, 1 Ti at 2.49 Å and 2 Hf at 2.87 Å"}, "shortest_distances_of_other_pairs_Å": {"Hf–Hf": 3.8, "Zr–Zr": 3.8, "Ti–Ti": 3.8, "Ni–Ni": 3.8, "Pd–Pd": 3.8}, "lowest_mixture_of_other_formulas": [{"formula": "Ti3Ni4As4", "space_group": "Pm", "share_of_atoms": 0.333, "formation_energy_eV_per_atom": -0.76, "structure_is_from": "OQMD"}, {"formula": "Hf3Pd4As4", "space_group": "Pm", "share_of_atoms": 0.323, "formation_energy_eV_per_atom": -0.847, "structure_is_from": "OQMD"}, {"formula": "Zr2Ni3As3", "space_group": "Pnma", "share_of_atoms": 0.162, "formation_energy_eV_per_atom": -0.861, "structure_is_from": "OQMD"}, {"formula": "Zr3Pd4As4", "space_group": "Pm", "share_of_atoms": 0.153, "formation_energy_eV_per_atom": -0.934, "structure_is_from": "OQMD"}, {"formula": "ZrAs", "space_group": "P6_3/mmc", "share_of_atoms": 0.017, "formation_energy_eV_per_atom": -1.332, "structure_is_from": "the Materials Project"}, {"formula": "HfPd3", "space_group": "P6_3/mmc", "share_of_atoms": 0.011, "formation_energy_eV_per_atom": -0.881, "structure_is_from": "the Materials Project"}], "energy_above_that_mixture_meV_per_atom": 21}, "structure": {"cell": {"a": 6.417, "b": 3.797, "c": 7.49, "beta": 91.5}, "sites": [["Hf", "1a", 0, 0, 0], ["Zr", "1b", 0.0722, 0.5, 0.3804], ["Ti", "1b", 0.5687, 0.5, 0.4973], ["Ni", "1a", 0.3883, 0, 0.2512], ["Ni", "1a", 0.9059, 0, 0.6321], ["Pd", "1b", 0.1741, 0.5, 0.7557], ["Pd", "1b", 0.6884, 0.5, 0.1113], ["As", "1a", 0.3074, 0, 0.5641], ["As", "1a", 0.7704, 0, 0.3291], ["As", "1b", 0.2971, 0.5, 0.0762], ["As", "1b", 0.7676, 0.5, 0.7874]], "relaxed_in": "r²SCAN", "before_relaxation": {"source": "a calculated one from the Open Quantum Materials Database", "space_group": "Pm", "cell": {"a": 6.416, "b": 3.823, "c": 7.539, "beta": 91.03}, "sites": [["Hf", "1a", 0, 0, 0], ["Zr", "1b", 0.0742, 0.5, 0.3776], ["Ti", "1b", 0.5701, 0.5, 0.4971], ["Ni", "1a", 0.39, 0, 0.2467], ["Ni", "1a", 0.9005, 0, 0.6335], ["Pd", "1b", 0.1744, 0.5, 0.7532], ["Pd", "1b", 0.688, 0.5, 0.1139], ["As", "1a", 0.3082, 0, 0.5619], ["As", "1a", 0.772, 0, 0.3294], ["As", "1b", 0.2981, 0.5, 0.071], ["As", "1b", 0.7625, 0.5, 0.7894]]}}, "notes_on_the_results": {"notes": ["Through its 5 As, Hf shares edges with 2 Hf, 2 Zr, 2 Ni and 4 Pd, and corners with 4 Ti, 6 Ni and 2 Pd. Through its 5 As, Zr shares edges with 2 Hf, 2 Zr, 2 Ti, 4 Ni and 2 Pd, and corners with 4 Ti, 2 Ni and 6 Pd. Through its 5 As, Ti shares edges with 2 Zr, 2 Ti, 4 Ni and 2 Pd, and corners with 4 Hf, 4 Zr, 2 Ni and 6 Pd. Through its 4 As, Ni1 shares edges with 1 Hf, 2 Zr, 2 Ti and 2 Pd, and corners with 3 Hf, 2 Zr, 4 Ni (Ni–As–Ni 106 to 123°) and 4 Pd. Through its 4 As, Ni2 shares edges with 1 Hf, 2 Zr, 2 Ti and 2 Pd, and corners with 3 Hf, 2 Ti, 4 Ni (Ni–As–Ni 104 to 123°) and 4 Pd. Through its 4 As, Pd1 shares edges with 2 Hf, 1 Zr, 1 Ti and 2 Ni, and corners with 3 Zr, 3 Ti, 4 Ni and 4 Pd (Pd–As–Pd 97 to 113°). Through its 4 As, Pd2 shares edges with 2 Hf, 1 Zr, 1 Ti and 2 Ni, and corners with 2 Hf, 3 Zr, 3 Ti, 4 Ni and 4 Pd (Pd–As–Pd 96 to 113°).", "No lower state came from starting with parallel or opposed spins.", "It has no gap, as the valence and conduction bands overlap, by at least 0.25 eV.", "With spin–orbit coupling it has no gap, as the valence and conduction bands overlap by at least 0.23 eV. Without it there is none, as they overlap by at least 0.25 eV. The two overlaps come from different k-points, so a change in them needn't all be the coupling's."]}, "run_times": {"relaxation_and_ground_state": ["The learned potential PET-OMat, first guess at the structure, which DFT may not use (11 atoms): 7 s on 4 vCPUs (Intel Xeon).", "r²SCAN single point, 4 runs (11 atoms): from 28 s (192 k-points, light settings) to 40 s (54 k-points, spin-polarised) on 4 vCPUs (Intel Xeon), summing to 2.4 min.", "r²SCAN single point, 8 runs: from 8 s (11 atoms, 192 k-points, spin-polarised, light settings) to 53 s (22 atoms, 90 k-points, spin-polarised, light settings) on 16 vCPUs, summing to 3.8 min.", "r²SCAN relaxation, 2 runs (11 atoms): 7 s (96 k-points, 5 steps) and 10 s (210 k-points, 4 steps) on 16 vCPUs (AMD EPYC).", "r²SCAN single point with band energies, 3 runs (11 atoms, 240 k-points): from 20 s (bands at 30 k-points) to 88 s (bands at 1,147 k-points) on 16 vCPUs, summing to 2.3 min.", "r²SCAN single point with band energies (11 atoms, 240 k-points, bands at 10 k-points): 45 s on 4 vCPUs (Intel Xeon).", "r²SCAN single point with density of states (11 atoms, 96 k-points, 768-point k-mesh for the density of states): 23 s on 16 vCPUs (Intel Xeon).", "r²SCAN+SOC single point with density of states (11 atoms, 96 k-points, 768-point k-mesh for the density of states): 2.0 min on 16 vCPUs (Intel Xeon).", "r²SCAN+SOC single point with band energies (11 atoms, 96 k-points, bands at 16 k-points): 38 s on 16 vCPUs (Intel Xeon).", "Together these used 2.7 vCPU-hours."]}}